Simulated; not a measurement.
{"formula": "ScZr2Rh", "space_group": "P4mm", "property": "electric field gradients and quadrupole couplings", "method": {"name": "r²SCAN", "program": "dft", "known_error": "In our tests on 74 crystals, none a known magnet or with a U, 83 quadrupole couplings lay typically 10% from the measured ones, but small ones can be far off, and in four salts with nearly degenerate d orbitals Fe's Mössbauer splittings were mostly 1.6 to 3 times too large."}, "notes": ["The gradients are for atoms at rest. Vzz is the tensor's principal value of largest size. A coupling is the size of eQVzz/h, for the isotope's tabulated quadrupole moment Q (Stone, IAEA, INDC(NDS)-0833, 2021). A site's number counts its element's sites in the structure's order.", "The gradients are those of the magnetic state, whose order, uneven filling of the orbitals or slight distortion can give a site a gradient or an asymmetry that the structure's symmetry forbids. Where it makes a site's atoms differ, the largest is given. An NQR line leaves out the hyperfine field of that order, which would split it."], "caution": "Some of these results are doubtful; see the notes after them.", "values": {"sites": {"Sc": {"Vzz_1e21_V_per_m2": 0.48, "asymmetry": 0.0, "Vzz_axis": "along c", "isotope": "45Sc", "quadrupole_coupling_size_MHz": 2.55, "highest_NQR_line_MHz": 0.546}, "Zr1": {"Vzz_1e21_V_per_m2": 1.17, "asymmetry": 0.0, "isotope": "91Zr", "quadrupole_coupling_size_MHz": 4.99, "highest_NQR_line_MHz": 1.5}, "Zr2": {"Vzz_1e21_V_per_m2": 4.45, "asymmetry": 0.0, "isotope": "91Zr", "quadrupole_coupling_size_MHz": 18.9, "highest_NQR_line_MHz": 5.68}, "Rh": {"Vzz_1e21_V_per_m2": -1.61, "asymmetry": 0.0}}}, "structure": {"cell": {"a": 3.289, "c": 7.536}, "sites": [["Sc", "1a", 0, 0, 0], ["Zr", "1a", 0, 0, 0.4212], ["Zr", "1b", 0.5, 0.5, 0.6985], ["Rh", "1b", 0.5, 0.5, 0.2078]], "relaxed_in": "r²SCAN", "starting_structure": "a calculated one from the Alexandria database"}, "ground_state": {"method": "r²SCAN", "program": "dft", "energy_above_hull_meV_per_atom": 80, "magnetic_order": "ferromagnetic", "kind_of_order_is_decided_in_this_method": false}, "notes_on_the_results": {"notes": ["At Zr1, Zr2 and Rh, a coarser mesh of k-points may change the gradient by up to a quarter, or by 0.04 × 10²¹ V/m² where it is small.", "The remaining notes are on the crystal's structure and ground state.", "The magnetic order is undecided, since the lowest states are too close to rank with confidence. DFT often gives a metal weak moments that the real one lacks, so this one's may not be real."]}, "run_times": {"this_property": ["r²SCAN single point with electric field gradients, 2 runs (4 atoms, spin-polarised): 50 s (4,732 k-points) and 87 s (12,500 k-points) on 16 vCPUs (AMD EPYC)."]}}